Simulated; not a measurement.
{"formula": "ScFe10Si2", "space_group": "Immm", "property": "plasma frequency and Fermi velocity", "method": {"name": "r²SCAN", "program": "The DFT code and BoltzTraP2 26.3.1", "known_error": "In our tests on 28 metals, its plasma frequencies missed the measured ones by 13% in the median and were mostly too high, most of all in the magnets Fe and FeSn, at 1.7 and 2.6 times the measured."}, "notes": ["BoltzTraP2 interpolated the bands from 1462 irreducible k-points. The sums over the Fermi surface are at 300 K, without spin–orbit coupling. The plasma frequency is Drude's, unscreened. All electrons are taken to have one mean free path λ, which isn't calculated. Correlations that make electrons heavier are left out.", "These are the figures of the magnetic order that is given, and can change much with that order.", "The remaining notes are on the crystal's structure and ground state.", "r²SCAN puts the magnetic metals Cr, Fe and Co too low in energy beside many of their compounds, so one that has been made can seem unstable, most of all where that element is among its competing phases.", "r²SCAN can give a metal moments that are too large, or that the real one lacks, and can choose the wrong order."], "structure": {"cell": {"a": 4.756, "b": 8.227, "c": 8.303}, "sites": [["Sc", "2a", 0, 0, 0], ["Fe", "4g", 0, 0.3523, 0], ["Fe", "4h", 0, 0.2964, 0.5], ["Fe", "4i", 0, 0, 0.3581], ["Fe", "8k", 0.25, 0.25, 0.25], ["Si", "4j", 0.5, 0, 0.2291]], "relaxed_in": "r²SCAN", "starting_structure": "a calculated one from the Materials Project"}, "values": {"plasma_frequency_eV": 3.53, "rms_fermi_velocity_1e5_m_per_s": 3.32, "resistivity_times_mean_free_path_1e-16_ohm_m2": 14.9, "lowest_plasma_frequency_eV": 3.19, "highest_plasma_frequency_eV": 3.7, "resistivity_times_mean_free_path_along_best_axis_1e-16_ohm_m2": 13.6, "resistivity_times_mean_free_path_along_worst_axis_1e-16_ohm_m2": 17.4, "spin_polarisation_of_current_percent": 54}, "ground_state": {"method": "r²SCAN", "program": "dft", "energy_above_hull_meV_per_atom": 31, "magnetic_order": "ferromagnetic"}, "notes_on_the_results": {"notes": ["The plasma frequency is 3.70 eV along c, 3.68 along b and 3.19 along a, with a root mean square of 3.53.", "The resistivity times λ is 13.6 × 10⁻¹⁶ Ω m² along c, 14.2 along b and 17.4 along a, with a harmonic mean of 14.9.", "The mean plasma frequency is 3.10 eV for the majority spin and 1.69 eV for the minority spin, which add in squares. In these sums the two spins have 0.23 and 0.31 states per eV and atom, with root-mean-square velocities of 4.50 and 2.08 × 10⁵ m/s. With one relaxation time, the current's spin polarisation is 54%, in favour of the majority spin."]}, "run_times": {"this_property": ["r²SCAN single point with band energies, 12 runs (13 atoms, 540 k-points, spin-polarised): from 27 s (bands at 89 k-points) to 57 s (bands at 292 k-points) on 16 vCPUs (AMD EPYC), summing to 8.8 min.", "BoltzTraP2, band interpolation and Boltzmann transport, 4 runs (13 atoms, 14 bands): from 6 s (89 irreducible k-points) to 25 s (1,462 irreducible k-points) on 4 vCPUs (AMD EPYC), summing to 46 s.", "Together these used 2.4 vCPU-hours."]}}